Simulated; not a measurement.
{"formula": "Ti3Ir2Pt", "space_group": "Cmmm", "property": "magnetic ground state among collinear orders", "method": {"name": "r²SCAN", "program": "dft", "known_error": "On metals with no moment on V to Ni or in an f shell in our tests, it told rightly whether a magnet has a net moment or is an antiferromagnet in 4 of 7, gave moments to 7 of 18 that have no magnetic order, and made weak magnets' moments several times too large. Its competing phases and elements may have used any of our builds. Put on one zero, their energies agreed within 0.13 meV per atom in nine of ten, but about one magnetic run in fifty ended in another state."}, "notes": ["The moments are spins alone, and a site's is that within a sphere whose radius is about 0.4 of its atom's shortest bond.", "A label such as Ti1 counts that element's sites, in the structure's order.", "The values with spin–orbit coupling rest on a further run, with no atom moved and the spins started along c. All the others leave it out."], "caution": "Some of these results are doubtful; see the notes after them.", "structure": {"cell": {"a": 4.078, "b": 12.209, "c": 3.622}, "sites": [["Ti", "2a", 0, 0, 0], ["Ti", "4i", 0, 0.3313, 0], ["Ir", "4j", 0, 0.1658, 0.5], ["Pt", "2c", 0.5, 0, 0.5]], "relaxed_in": "r²SCAN", "starting_structure": "a calculated one from the Alexandria database"}, "values": {"magnetic_order": "antiferromagnetic", "kind_of_order_is_decided_in_this_method": true, "net_moment_μB_per_formula_unit": 0.0, "site_moments_μB": {"Ti1": [0.35, -0.35], "Ti2": [0.34, -0.34]}, "with_spin_orbit": {"sizes_of_spin_moments_μB": {"Ti": 0.34}}, "without_it_on_the_same_k_points": {"sizes_of_spin_moments_μB": {"Ti": 0.33}}, "list_of_orders": [{"order": "the ground state's order (spins opposed in all of the Ti1–Ti1 pairs at 3.62 Å, all of the Ti2–Ti2 pairs at 3.62 Å and none of the Ti1–Ti1 pairs at 6.44 Å)", "energy_meV_per_magnetic_atom": -7.5}, {"order": "parallel spins (0.2 μB on Ti)", "energy_meV_per_magnetic_atom": 0}, {"order": "spins opposed in none of the Ti1–Ti1 pairs at 3.62 Å and all at 6.44 Å (0.2 μB on only 1/3 of the Ti)", "energy_meV_per_magnetic_atom": 1.3}]}, "ground_state": {"method": "r²SCAN", "program": "dft", "energy_above_hull_meV_per_atom": 38}, "notes_on_the_results": {"notes": ["By their coarse meshes of k-points, the list's energies can be several meV off.", "Spins are parallel out to 2.90 Å, and opposed in all of the Ti1–Ti1 pairs at 3.62 Å and in all of the Ti2–Ti2 pairs at 3.62 Å. The spins form alternating (001) layers, 3.6 Å apart. DFT often gives a metal weak moments that the real one lacks, so this one's may not be real.", "This is the lowest state found from 14 collinear starts. The list's distances and energies, per Ti, are from rougher runs with fewer k-points, on the structure relaxed from parallel spins. With the two compared states relaxed and with the full k-points, this state lies 7.0 meV per Ti below parallel spins. The list leaves out further states, from +1.4 up."]}}